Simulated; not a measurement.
{"formula": "Fe2Ni", "space_group": "Cmcm", "property": "Bader charges", "method": {"name": "r²SCAN, with Bader's analysis of the density", "program": "our DFT code", "known_error": "In our tests on over 100 crystals, our DFT code's and VASP's mean charges of an element differed by 0.01 e in the median, and by about 0.3 e at most, in perchlorates, where our DFT code's match a calculation with all the electrons."}, "notes": ["Sites are numbered by element in the order of the structure's list, and are given only where an element's atoms differ by 0.05 e or more.", "A Bader charge is not an oxidation state: in a salt it's usually smaller, and in an alloy it also counts how the atoms share the space.", "Our own script averages the atoms' charges, and gives any maximum of the density on a bond between two like atoms of a non-metal or metalloid to those atoms.", "Electrons between the atoms, as in an electride, count as an atom's unless the density has a maximum there.", "The remaining notes are on the crystal's structure and ground state.", "r²SCAN puts the magnetic metals Cr, Fe and Co too low in energy beside many of their compounds, so one that has been made can seem unstable, most of all where that element is among its competing phases.", "r²SCAN can give a metal moments that are too large, or that the real one lacks, and can choose the wrong order."], "values": {"mean_charges_e": {"Fe": 0.2, "Ni": -0.41}, "charges_of_unlike_sites_e": {"Fe1": 0.29, "Fe2": 0.11}, "mean_basin_volumes_Å3": {"Fe": 11.2, "Ni": 12.3}}, "structure": {"cell": {"a": 2.683, "b": 12.537, "c": 4.132}, "sites": [["Fe", "4c", 0, 0.0774, 0.25], ["Fe", "4c", 0, 0.745, 0.25], ["Ni", "4c", 0, 0.4077, 0.25]], "relaxed_in": "r²SCAN", "starting_structure": "a calculated one from the Alexandria database"}, "ground_state": {"method": "r²SCAN", "program": "our DFT code", "energy_above_hull_meV_per_atom": 61, "magnetic_order": "ferromagnetic"}, "notes_on_the_results": {"notes": ["The remaining notes are on the crystal's structure and ground state.", "Another structure of this formula, one from Alexandria in space group Cmcm too, with much the same sites, lies 24 meV per atom below the crystal."]}, "run_times": {"this_property": ["Our DFT code, r²SCAN single point with Bader charges (6 atoms, 1,296 k-points, spin-polarised): 2.6 min on 4 vCPUs (Intel Xeon)."]}}